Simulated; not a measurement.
{"formula": "Ag2SiTe3", "space_group": "Cc", "property": "point defect", "of": {"defect": "Te vacancy", "site": ["Te", "4a", 0.3884, 0.4161, 0.1143]}, "method": {"name": "HSE06 supercell at one k-point, with the atoms held where r²SCAN+rVV10 left them after a search in PBEsol, and corrected for its size", "program": "VASP 6.6.1, with our DFT code for the band gap and the permittivities, and pydefect 0.10.1 for the correction", "known_error": "Seven anion vacancies' levels were 0.5 eV from measured ones on average."}, "notes": ["Charges from +2 to −4 were calculated, in a supercell of 48 atoms whose images lie 11.4 Å apart. There, at one mean-value k-point, away from Γ, VASP relaxed 22 defect structures with PBEsol, and then, with r²SCAN+rVV10, the best at each charge that the defect held. A relaxation stops, often at its first step in the second functional, once it is predicted to gain under 4 meV more in the first or 8 meV in the second, and that gain is counted. One that runs out of steps may have up to 50 meV left. The size correction (after Kumagai and Oba) uses a static permittivity taken as 12.0 to 13.8 by axis. In our DFT code's perturbation theory with r²SCAN a polar vibration is too near zero in frequency to fix the permittivity, and that vibration is taken as real and very soft. Of three sites it is on the one that is lowest at a charge of +2, by 0.24 and 0.53 eV in PBEsol. Its other charges were started only there, and on another site its levels may differ.", "Only the nearest neighbours are listed, so longer bonds may be left out.", "The remaining notes are on the crystal's structure and ground state.", "r²SCAN+rVV10 puts Cu's and Ag's filled d levels too high, so such a compound's gap is typically 0.6 to 1.1 eV too narrow, and can close.", "With spin–orbit coupling a gap in r²SCAN+rVV10 is usually too narrow, so it needn't be nearer the real one than the gap without."], "caution": "Some of these results are doubtful; see the notes after them.", "values": {"host_band_gap_eV": 1.11, "stable_charges": [0, -1], "transition_levels": [{"charges": "0/-1", "above_valence_band_eV": 1.01, "below_conduction_band_eV": 0.1}]}, "structure": {"cell": {"a": 7.431, "b": 13.48, "c": 7.399, "beta": 105.87}, "sites": [["Ag", "4a", 0, 0.0958, 0], ["Ag", "4a", 0.0325, 0.2654, 0.5385], ["Si", "4a", 0.0421, 0.42, 0.0421], ["Te", "4a", 0.3884, 0.4161, 0.1143], ["Te", "4a", 0.3988, 0.0695, 0.1777], ["Te", "4a", 0.4135, 0.2321, 0.6507]], "relaxed_in": "r²SCAN+rVV10", "starting_structure": "a guess, made by putting other elements into another crystal's structure, and relaxing or resizing it with learned potentials"}, "ground_state": {"method": "r²SCAN+rVV10", "program": "our DFT code", "energy_above_hull_meV_per_atom": 21, "magnetic_order": "none"}, "notes_on_the_results": {"notes": ["VASP then ran HSE06 on five of the defect's structures and on the perfect cell, with the atoms held. Those are the states that were stable in r²SCAN or might become so, and the hybrid hasn't tested any other charge. The valence-band top is the perfect cell's highest level, moved by r²SCAN's step from its k-point to the true top, and the gap of 1.1 eV is HSE06's by our DFT code. These values leave out spin–orbit coupling, which narrows the ground state's gap by 0.15 eV.", "As the Fermi level rises through the gap, the defect's charge goes from 0 to −1. (0/−1) lies 1.01 eV above the valence-band top and 0.10 eV below the conduction-band bottom. No positive state was found to be stable in the gap.", "Counting from the valence-band top, the study from r²SCAN+rVV10's energies, in the same gap, has (0/−1) at 0.95 eV.", "At a charge of 0, one Ag atom nearby moves 1.8 Å towards the site, and then has 1 Si at 2.55 Å, 2 Ag at 2.74 to 2.92 Å and 1 Te at 2.79 Å, while one other Ag atom moves 1.3 Å towards the site. At a charge of −1, with one unpaired electron and 75% of the atoms' spin on one Si, three Ag and three Te, one Ag atom nearby moves 1.8 Å towards the site, and then has 1 Si at 2.57 Å, 2 Ag at 2.71 to 2.80 Å and 1 Te at 2.80 Å, while one other Ag atom moves 1.3 Å towards the site.", "At a charge of −2 and −4 at least one starting structure didn't settle, or rearranged the whole cell, and is left out.", "The level (0/−1) lies so near the conduction-band bottom that the charge −1 may not be stable.", "The remaining notes are on the crystal's structure and ground state.", "Another structure of this formula, one built by analogy with a form of Ag₂SiS₃, in space group P2_1/c, lies 6 meV per atom below the crystal."]}, "run_times": {"this_property": ["Our DFT code, r²SCAN single point, 2 runs (12 atoms): 11 s (3×3×3 k-mesh) and 32 s (5×5×5 k-mesh) on 4 vCPUs (AMD EPYC).", "Our DFT code, r²SCAN single point with band energies (12 atoms, 80 k-points, bands at 104 k-points): 28 s on 16 vCPUs (AMD EPYC).", "Our DFT code, r²SCAN single point with band energies, 2 runs (12 atoms): 22 s (80 k-points, bands at 5 k-points) and 28 s (4×4×4 k-mesh, bands at 4 k-points) on 4 vCPUs (AMD EPYC).", "Our DFT code, HSE06 single point with band energies (12 atoms, 45 k-points, bands at 4 k-points): 5.4 min on 16 vCPUs (AMD EPYC).", "Our DFT code, HSE06 single point (12 atoms, 45 k-points): 2.6 min on 16 vCPUs (AMD EPYC).", "Our DFT code, r²SCAN DFPT Γ-point phonons, permittivity and Born charges with their ground state (12 atoms, 5×5×5 k-mesh, further k-points of its own for the field's response): 5.1 min on 16 vCPUs (AMD EPYC).", "pydefect, finite-size charge corrections, 27 runs: 2 to 3 s each on 4 vCPUs, summing to 56 s.", "Its runs, timed or not, include those on the perfect crystal, and the semilocal search for the defect's structures."]}}